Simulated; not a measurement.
{"formula": "Pd5B", "space_group": "P2_1/c", "property": "relaxed structure and formation energy", "method": {"name": "r²SCAN", "program": "dft", "known_error": "On alloys and other crystals with few anions or none in our tests, it missed measured formation enthalpies by 0.05 eV per atom and volumes by 1.5% on average. Its competing phases and elements may have used any of our builds. Put on one zero, their energies agreed within 0.13 meV per atom in nine of ten, but about one magnetic run in fifty ended in another state."}, "notes": ["A learned potential took the relaxation's first steps, and DFT finished it. No distortion of lower symmetry was looked for, except any that an order of spins or orbitals brings, so the crystal may be unstable against one.", "The hull is built from a list of measured and predicted phases of these elements, in the same method. Most of those were relaxed by a learned potential and then loosely by DFT, which in a few left the potential's cell as it was.", "In our tests the cohesive energies of 22 transition metals missed by 0.4 eV per atom on average, and a compound carries its elements' errors in proportion.", "The states at the Fermi level are averaged over about 0.1 eV.", "A label such as Pd1 counts that element's sites, in the structure's order.", "The relaxed crystal is itself among the listed phases, one from the Materials Project."], "structure": {"cell": {"a": 6.346, "b": 8.156, "c": 8.996, "beta": 134.51}, "sites": [["Pd", "4e", 0.0011, 0.1259, 0.2458], ["Pd", "4e", 0.2013, 0.6167, 0.651], ["Pd", "4e", 0.2024, 0.1266, 0.6508], ["Pd", "4e", 0.3861, 0.1249, 0.0396], ["Pd", "4e", 0.4081, 0.6262, 0.0488], ["B", "4e", 0.216, 0.6334, 0.1602]], "relaxed_in": "r²SCAN", "before_relaxation": {"source": "a calculated one from the Materials Project", "space_group": "P2_1/c", "cell": {"a": 6.355, "b": 8.174, "c": 9.011, "beta": 134.53}, "sites": [["Pd", "4e", 0.0015, 0.1259, 0.246], ["Pd", "4e", 0.2011, 0.6167, 0.6508], ["Pd", "4e", 0.203, 0.1265, 0.6514], ["Pd", "4e", 0.3867, 0.1249, 0.04], ["Pd", "4e", 0.4077, 0.6262, 0.0484], ["B", "4e", 0.2148, 0.6333, 0.1593]]}}, "values": {"formation_energy_eV_per_atom": -0.226, "energy_above_hull_meV_per_atom": 0, "cohesive_energy_eV_per_atom": 4.68, "band_gap_eV": 0.0, "states_at_fermi_level_per_eV_per_atom": 0.31, "unenhanced_sommerfeld_coefficient_mJ_per_K2_per_mol_of_atoms": 0.73, "density_g_per_cm3": 10.86, "volume_Å3_per_atom": 13.83, "magnetic_order": "none", "dimensions_of_bonding": 3, "is_polar": false, "nearest_neighbours_Å": {"Pd–B": 2.03}, "neighbours": {"Pd1": "1 B at 2.06 Å and 12 Pd at 2.79 to 2.93 Å", "Pd2": "1 B at 2.04 Å and 12 Pd at 2.79 to 2.97 Å", "Pd3": "2 B at 2.11 and 2.12 Å (93° apart) and 12 Pd at 2.81 to 2.93 Å", "Pd4": "1 B at 2.03 Å and 12 Pd at 2.81 to 2.97 Å", "Pd5": "1 B at 2.05 Å and 12 Pd at 2.79 to 2.94 Å", "B": "6 Pd at 2.03 to 2.12 Å [BPd₆ octahedron, angles 87 to 94°]"}, "lowest_mixture_of_other_formulas": [{"formula": "Pd16B3", "space_group": "C2/c", "share_of_atoms": 0.792, "formation_energy_eV_per_atom": -0.217, "structure_is_from": "the Materials Project"}, {"formula": "Pd4B", "space_group": "C2/c", "share_of_atoms": 0.208, "formation_energy_eV_per_atom": -0.246, "structure_is_from": "Alexandria"}], "energy_above_that_mixture_meV_per_atom": -3}, "notes_on_the_results": {"notes": ["The formation energy is relative to fcc Pd (ferromagnetic in r²SCAN, unlike the real metal; the moments lower that metal by about 10 meV per Pd atom) and α-rhombohedral B.", "Learned potentials relaxed some other structures of this formula and put them higher, and DFT didn't calculate them. The nearest is in space group I4/mmm, and is estimated to lie about 160 meV per atom higher.", "No lower state came from starting with parallel spins."]}, "run_times": {"relaxation_and_ground_state": ["The learned potential PET-MAD, first guess at the structure, which DFT may not use (24 atoms): 11 s on 4 vCPUs (Intel Xeon).", "r²SCAN single point, 5 runs (24 atoms): from 22 s (96 k-points, light settings) to 3.8 min (96 k-points, spin-polarised, light settings) on 4 vCPUs, summing to 6.6 min.", "r²SCAN relaxation (24 atoms, 108 k-points, 4 steps): 4 s on one H100 GPU.", "r²SCAN single point with band energies (24 atoms, 144 k-points, bands at 220 k-points): 4 s on one H100 GPU.", "Together these used 27 vCPU-minutes and 8 s of an H100."]}}